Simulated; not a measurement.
{"formula": "Ti", "space_group": "Fmmm", "property": "optical response and colour of a metal", "method": {"name": "r²SCAN", "program": "dft", "known_error": "In our tests on 21 metals, its reflectance near 633 nm missed the measured one by 4 percentage points in the median, but by 19 to 28 in copper, TiN and AuAl₂, and in an earlier test by 38 in VN."}, "notes": ["The spectrum is that of independent particles, without local fields or spin–orbit coupling. The free electrons' damping isn't calculated, but taken as 0.1 eV. The transitions between bands are smeared by 0.1 eV, and their lifetimes, which would smooth peaks and dips, are left out.", "A reflectance is a flat surface's at normal incidence, and the colour is that of its mirror reflection in daylight. They and ε are means over polarisations. The film is free-standing and has that mean ε, and the sunlight is AM1.5G. The sphere is far smaller than the wavelength, and a value for a range is a mean over photon energy. The dip is the lowest clear local minimum from 390 to 750 nm, and its place is only rough.", "These are the figures of the magnetic order that is given, and can change much with that order. The plasma energy and colour can be far off if the moments are false.", "The lowest plasmon is taken as the first energy at which ε₁ rises through zero with an ε₂ under 2, or under 5 if that zero is sharp. The strongest peak of energy loss can lie far higher. Over 8 eV ε₁ often grazes zero, so the plasmon can be many eV wide, and another zero could have counted. Its energy hasn't been tested against measurement.", "The remaining notes are on the crystal's structure and ground state.", "A non-collinear magnetic order, of which none was calculated, may be lower.", "r²SCAN can give a metal moments that are too large, or that the real one lacks, and can choose the wrong order."], "caution": "The crystal's structure or ground state is in some doubt; see the notes after the results.", "structure": {"cell": {"a": 3.406, "b": 4.308, "c": 4.805}, "sites": [["Ti", "4a", 0, 0, 0]], "relaxed_in": "r²SCAN", "starting_structure": "a calculated one from the Materials Project"}, "values": {"unscreened_plasma_energy_of_free_electrons_eV": 4.78, "least_unscreened_plasma_energy_over_polarisations_eV": 4.41, "polarisation_of_plasmon_and_onset": "along a", "lowest_plasmon_eV": 8.77, "interband_onset_eV": null, "reflectance_percent": {"450 nm": 48, "550 nm": 43, "633 nm": 50, "650 nm": 51}, "permittivity_at_633_nm": {"ε1": -1.3, "ε2": 12}, "dip_in_reflectance": {"wavelength_nm": 540, "reflectance_percent": 43}, "interband_ε2": {"0.5 eV": 65, "0.75 eV": 35, "1 eV": 28, "1.25 eV": 22, "1.5 eV": 24, "2 eV": 12, "3 eV": 16, "5 eV": 5.7}, "plasmonic_quality_−ε1/ε2_at_633_nm": 0.1, "colour_CIELAB": {"L*": 73, "a*": 6, "b*": -3, "C*": 6}, "sunlight_absorbed_by_an_opaque_piece_percent": 42, "daylight_through_a_10_nm_film_percent": 34, "width_of_hyperbolic_range_eV": 0.0, "absorption_of_a_small_sphere_in_water_um2_per_um3": {"400 to 700 nm": 16, "700 to 1350 nm": 6.4}, "mean_interband_ε2_from_800_to_2500_nm": 31}, "measured": ["Measured on Ti (P63/mmc): plasma energy 2.52 eV (Drude fit by eye to infrared optical constants)."], "ground_state": {"method": "r²SCAN", "program": "dft", "energy_above_hull_meV_per_atom": 81, "magnetic_order": "antiferromagnetic"}, "notes_on_the_results": {"notes": ["The free electrons' plasma energy is 4.78 eV (5.3 along a, 4.6 along b and 4.4 along c). The plasmon is given for light polarised along a, where the crystal conducts best. That polarisation's ε₁ first rises through zero at 1.73 eV, but with an ε₂ of 12 that is too damped to count as a plasmon. The lowest zero that is sharp, or has little loss, is the plasmon at 8.77 eV. By axis, the lowest plasmons are: none under 8 eV (a zero at 1.73 eV is too damped) along a, none under 8 eV (a zero at 1.08 eV is too damped) along b and 6.42 eV (a zero at 2.35 eV is too damped) along c.", "Up to 8 eV, the mean ε₂ of the transitions between bands has local peaks of 18 at 3.4 eV and 5.2 at 6.8 eV. For light polarised along a, the ε₂ of the transitions between bands is already over 1 at 0.3 eV, the lowest energy that is looked at, so no onset is given. A clear window, in which it stays under 1 just above the plasmon, is looked for only where the plasmon lies under 5 eV.", "At 633 nm, by axis, ε is 3.3 + 11i along a, 0.15 + 15i along b and −7.2 + 11i along c. Depending on the polarisation, it reflects 39% along a, 49% along b and 61% along c, a contrast of 22 points.", "The absorption of a small sphere of it in water has no strong, clear peak between 0.5 and 5 eV, but rises to 69 μm² per μm³ by 5 eV. The sphere's plasmon needs ε₁ near −3.5 and a small ε₂.", "From 1.74 eV to 2.34 eV, ε₁ is negative for one polarisation and positive for another, and that is the widest of several such stretches. But to count as hyperbolic it has to be larger in size than ε₂ in both, and no such range is 0.05 eV wide. Within that stretch it comes nearest at 2.11 eV, where ε is 5.1 + 11i along a, 3.7 + 15i along b and −4.2 + 8.9i along c.", "The remaining notes are on the crystal's structure and ground state.", "The crystal's relaxation began in space group Im-3m with 1 atom in the primitive cell, and didn't keep that symmetry.", "The crystal lies 81 meV per atom above another structure of this formula, one from the Materials Project in space group P6/mmm.", "Against the structure on which the magnetic orders were first compared, the lowest one's relaxation strains the crystal by up to 7.8%."]}, "run_times": {"this_property": ["r²SCAN single point with independent-particle optics (2 atoms, 5,488 k-points, 22 empty bands, spin-polarised): 9.8 min on 4 vCPUs (AMD EPYC)."]}}